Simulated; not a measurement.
{"formula": "Li2ZnGe", "space_group": "F-43m", "property": "electronic permittivity and Born charges", "method": {"name": "HSE06 perturbation theory, with the ions held, on the structure from r²SCAN", "program": "dft", "known_error": "In our tests of HSE06 on 19 crystals without moments, the electronic permittivity was typically 2% from the measured one, and at worst 35% too low."}, "notes": ["The indices and the reflectance, at normal incidence, hold well below the gap and above the vibrations, and the polarisability is by Clausius and Mossotti's relation.", "Tensors have x along a and y in the plane of a and b, and a Born tensor is that of the atom at its site's listed position, with a row for each direction of the field. An element's sites are numbered in the structure's order.", "The structure's stability wasn't tested in HSE06.", "The remaining notes are on the crystal's structure and ground state.", "A real form can lie above another if it is made at high pressure or temperature. DFT can also misrank two forms, as r²SCAN puts rutile above anatase, and hcp Co above bcc."], "caution": "Some of these results are doubtful; see the notes after them.", "structure": {"cell": {"a": 6.099}, "sites": [["Li", "4a", 0, 0, 0], ["Li", "4c", 0.25, 0.25, 0.25], ["Zn", "4b", 0.5, 0.5, 0.5], ["Ge", "4d", 0.75, 0.75, 0.75]], "relaxed_in": "r²SCAN", "starting_structure": "a measured one from the Crystallography Open Database"}, "values": {"electronic_permittivity": 20.3, "refractive_index": 4.51, "principal_refractive_indices": [4.508, 4.508, 4.508], "birefringence": 0.0, "reflectance_below_the_gap": 0.406, "electronic_polarisability_Å3_per_formula_unit": 11.7, "electronic_permittivity_tensor": [[20.3, 0, 0], [0, 20.3, 0], [0, 0, 20.3]], "born_charges_e": [{"site": "Li1", "mean": 0.91}, {"site": "Li2", "mean": 1.25}, {"site": "Zn", "mean": 1.32}, {"site": "Ge", "mean": -3.48}]}, "ground_state": {"method": "r²SCAN", "program": "dft", "energy_above_hull_meV_per_atom": 25, "magnetic_order": "none"}, "notes_on_the_results": {"notes": ["Where the gap without exact exchange is narrow or closed, as it is here, HSE06's electronic permittivity can be far off.", "The remaining notes are on the crystal's structure and ground state.", "The crystal lies 25 meV per atom above another structure of this formula, one from the Materials Project in space group P-3m1.", "In r²SCAN, a gap as narrow as this crystal's is often half the real one, or less."]}, "run_times": {"this_property": ["HSE06 single point (4 atoms, 5×5×5 k-mesh): 5 s on 16 vCPUs (AMD EPYC).", "HSE06 DFPT permittivity and Born charges with their ground state (4 atoms, 5×5×5 k-mesh, 12×12×12 k-mesh for the field's response in a reduced basis, 14×14×14 k-mesh for the sum of the electric susceptibility, 3×3×3 k-mesh for the exact exchange in that response): 1.7 min on 16 vCPUs (AMD EPYC).", "Together these used 29 vCPU-minutes."]}}